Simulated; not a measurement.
{"formula": "Sc4HfAl3", "space_group": "P4/mmm", "property": "relaxed structure and formation energy", "method": {"name": "r²SCAN", "program": "dft", "known_error": "On alloys and other crystals with few anions or none in our tests, it missed measured formation enthalpies by 0.05 eV per atom and volumes by 1.5% on average. Its competing phases and elements may have used any of our builds. Put on one zero, their energies agreed within 0.13 meV per atom in nine of ten, but about one magnetic run in fifty ended in another state."}, "notes": ["A learned potential took the relaxation's first steps, and DFT finished it. No distortion of lower symmetry was looked for, except any that an order of spins or orbitals brings, so the crystal may be unstable against one.", "The values with spin–orbit coupling rest on a further run, with no atom moved. All the others leave it out.", "The hull is built from a list of measured and predicted phases of these elements, in the same method. Most of those were relaxed by a learned potential and then loosely by DFT, which in a few left the potential's cell as it was.", "In our tests the cohesive energies of 22 transition metals missed by 0.4 eV per atom on average, and a compound carries its elements' errors in proportion.", "The states at the Fermi level are averaged over about 0.1 eV.", "A label such as Sc1 counts that element's sites, in the structure's order.", "The formation energy is relative to hcp Sc (ferromagnetic in r²SCAN, unlike the real metal; the moments lower that metal by about 40 meV per Sc atom), hcp Hf and fcc Al.", "Our list of phases has no other structure of this formula, so none was compared."], "structure": {"cell": {"a": 3.298, "c": 14.897}, "sites": [["Sc", "2g", 0, 0, 0.1411], ["Sc", "2g", 0, 0, 0.3804], ["Hf", "1c", 0.5, 0.5, 0], ["Al", "1d", 0.5, 0.5, 0.5], ["Al", "2h", 0.5, 0.5, 0.261]], "relaxed_in": "r²SCAN", "before_relaxation": {"source": "a calculated one from the Alexandria database", "space_group": "P4/mmm", "cell": {"a": 3.262, "c": 15.269}, "sites": [["Sc", "2g", 0, 0, 0.1394], ["Sc", "2g", 0, 0, 0.38], ["Hf", "1c", 0.5, 0.5, 0], ["Al", "1d", 0.5, 0.5, 0.5], ["Al", "2h", 0.5, 0.5, 0.2604]]}}, "values": {"formation_energy_eV_per_atom": -0.346, "energy_above_hull_meV_per_atom": 58, "cohesive_energy_eV_per_atom": 4.5, "band_gap_eV": 0.0, "states_at_fermi_level_per_eV_per_atom": 0.58, "unenhanced_sommerfeld_coefficient_mJ_per_K2_per_mol_of_atoms": 1.37, "density_g_per_cm3": 4.5, "volume_Å3_per_atom": 20.26, "magnetic_order": "none", "formation_energy_with_spin_orbit_eV_per_atom": -0.348, "band_gap_with_spin_orbit_eV": 0.0, "states_at_fermi_level_with_spin_orbit_per_eV_per_atom": 0.58, "dimensions_of_bonding": 3, "is_polar": false, "nearest_neighbours_Å": {"Sc–Al": 2.93, "Sc–Hf": 3.14}, "neighbours": {"Sc1": "4 Al at 2.94 Å, 4 Hf at 3.14 Å and 5 Sc (4 at 3.30 and 1 at 3.57 Å)", "Sc2": "8 Al at 2.93 Å and 6 Sc (4 at 3.30, 1 at 3.56 and 1 at 3.57 Å)", "Hf": "8 Sc at 3.14 Å and 4 Hf at 3.30 Å [cuboctahedron]", "Al1": "8 Sc at 2.93 Å and 4 Al at 3.30 Å", "Al2": "8 Sc (4 at 2.93 and 4 at 2.94 Å) and 4 Al at 3.30 Å"}, "shortest_distances_of_other_pairs_Å": {"Hf–Al": 3.89}, "lowest_mixture_of_other_formulas": [{"formula": "Sc2Al", "space_group": "P6_3/mmc", "share_of_atoms": 0.656, "formation_energy_eV_per_atom": -0.376, "structure_is_from": "the Materials Project"}, {"formula": "Hf4Al3", "space_group": "P6/mmm", "share_of_atoms": 0.219, "formation_energy_eV_per_atom": -0.446, "structure_is_from": "the Materials Project"}, {"formula": "ScAl", "space_group": "Pbam", "share_of_atoms": 0.125, "formation_energy_eV_per_atom": -0.479, "structure_is_from": "OQMD"}], "energy_above_that_mixture_meV_per_atom": 58}, "notes_on_the_results": {"notes": ["No lower state came from starting with parallel or opposed spins."]}, "run_times": {"relaxation_and_ground_state": ["The learned potential PET-MAD, first guess at the structure, which DFT may not use (8 atoms): 16 s on 4 vCPUs (AMD EPYC).", "r²SCAN single point, 9 runs: from 12 s (8 atoms, 256 k-points, light settings) to 36 s (16 atoms, 128 k-points, spin-polarised, light settings) on 4 vCPUs (AMD EPYC), summing to 3.1 min.", "r²SCAN single point (16 atoms, 128 k-points, spin-polarised, light settings): 14 s on 16 vCPUs (AMD EPYC).", "r²SCAN relaxation (8 atoms, 256 k-points, 6 steps): 21 s on 4 vCPUs (AMD EPYC).", "r²SCAN single point with band energies (8 atoms, 288 k-points, bands at 141 k-points): 20 s on 4 vCPUs (AMD EPYC).", "r²SCAN single point with density of states (8 atoms, 162 k-points, 1,296-point k-mesh for the density of states): 15 s on 4 vCPUs (AMD EPYC).", "r²SCAN+SOC single point with density of states (8 atoms, 162 k-points, 1,296-point k-mesh for the density of states): 22 s on 16 vCPUs (AMD EPYC).", "Together these used 27 vCPU-minutes."]}}